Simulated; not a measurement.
{"formula": "Li2Fe2NpO6", "space_group": "C2/m", "property": "magnetic ground state among collinear orders", "method": {"name": "r²SCAN+U (U = 2.5 eV on Fe and 1 eV on Np)", "program": "dft", "known_error": "On oxides and halides with a U in our tests, it told rightly whether a magnet has a net moment or is an antiferromagnet in 158 of 184, missed measured ordered moments by 0.3 μB on average, and gave an order to 10 of 11 that really have none."}, "notes": ["The moments are spins alone, and a site's is that within a sphere whose radius is about 0.4 of its atom's shortest bond.", "A label such as O1 counts that element's sites, in the structure's order.", "The values with spin–orbit coupling rest on a further run, with no atom moved and the spins started along c. All the others leave it out. A small change in an actinide's spin doesn't show that the coupling matters little.", "The moments on neptunium are the spins alone, without the orbital moment, which opposes the spin and is usually as large or larger. The real moments on neptunium, and their order, may be quite different, or they may vanish.", "In our tests on oxides, the gap in r²SCAN with a U missed measured ones by 0.5 eV on average, and was about as often too wide as too narrow."], "caution": "Some of these results are doubtful; see the notes after them.", "values": {"magnetic_order": "antiferromagnetic", "kind_of_order_is_decided_in_this_method": true, "net_moment_μB_per_formula_unit": 0.0, "site_moments_μB": {"Fe": [3.41, -3.41], "Np": [1.24, -1.24], "O1": [0.11, -0.11], "O2": [0.06, -0.06]}, "with_spin_orbit": {"sizes_of_spin_moments_μB": {"Fe": 3.41, "Np": 1.14}}, "without_it_on_the_same_k_points": {"sizes_of_spin_moments_μB": {"Fe": 3.41, "Np": 1.24}}, "list_of_orders": [{"order": "the ground state's order (spins opposed in all of the Fe–Fe pairs at 3.12 Å, none at 3.15 Å, all of the Fe–Np pairs at 3.17 Å and none at 4.08 Å)", "energy_meV_per_magnetic_atom": -10.1}, {"order": "spins opposed in half of the Fe–Fe pairs at 3.12 Å, all at 3.15 Å, half of the Fe–Np pairs at 3.17 Å and none at 4.08 Å", "energy_meV_per_magnetic_atom": -5.2}, {"order": "parallel spins", "energy_meV_per_magnetic_atom": 0}, {"order": "spins opposed in half of the Fe–Fe pairs at 3.12 Å, all at 3.15 Å, half of the Fe–Np pairs at 3.17 Å and all at 4.08 Å (1.0 μB on Np)", "energy_meV_per_magnetic_atom": 35}]}, "structure": {"cell": {"a": 5.741, "b": 8.767, "c": 5.496, "beta": 116.43}, "sites": [["Li", "4g", 0, 0.3455, 0], ["Fe", "4h", 0, 0.1792, 0.5], ["Np", "2a", 0, 0, 0], ["O", "4i", 0.2217, 0, 0.7817], ["O", "8j", 0.2161, 0.1767, 0.2476]], "relaxed_in": "r²SCAN+U (U = 2.5 eV on Fe and 1 eV on Np)", "starting_structure": "a calculated one from the Alexandria database"}, "ground_state": {"method": "r²SCAN+U", "program": "dft", "energy_above_hull_meV_per_atom": 188}, "notes_on_the_results": {"notes": ["By their coarse meshes of k-points, the list's energies can be several meV off.", "Spins are opposed in 2/3 of the Fe–Fe pairs at 3.13 Å and in all of the Fe–Np pairs at 3.17 Å. The spins form alternating (1 0 −1) layers, 2.4 Å apart. The pairs that O bridges at over 140° are Fe–O–Np at 4.08 Å (167°), all parallel.", "This is the lowest state found from 15 collinear starts. The list's distances and energies, per Fe or Np atom, are from rougher runs with fewer k-points, on the structure relaxed from parallel spins. With the two compared states relaxed and with the full k-points, this state lies 10.6 meV per Fe or Np atom below parallel spins. The list leaves out further states, from +8.0 up.", "The electrons with a U may settle in several states, and this is the lowest that a search found in this cell. A run that starts from free atoms' orbitals, with high parallel spins, ends instead in another insulating state. That lies 9 meV per atom above the lowest state that a search of the orbitals finds, with both on a starting guess that a learned potential had relaxed and DFT hadn't."]}}